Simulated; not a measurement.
{"material": "amorphous SiO₂/largely crystalline HfO₂ with an oxide layer of 50% Ga and 50% Po", "family": "dipole layers between amorphous silica and largely crystalline hafnia", "design": {"dopant": "Ga", "codopant": "Po", "share": 50}, "added_cations_1e14_per_cm2": {"Ga": 3.63, "Po": 3.63}, "method": "Learned potentials made this structure. NEP89 quenched the two films, and PET-MAD relaxed them, and then, with every mass set to 25 u, melted the middle of the stack at 5000 K, held it at 3200 K for 4.5 ps, cooled it to 1400 K in 9 ps and then to 100 K, and relaxed it. r²SCAN at 500 eV (PAW, Γ point, dipole correction) then relaxed it for up to 12 steps, towards 0.12 eV/Å. Atoms tagged 0 stayed where the potentials put them, and those tagged 2 moved as one body. The undoped stacks' and crystalline oxides' values were calculated beforehand in the DFT code, with the same PAW files. A threshold shift is the vacuum step of a blank, which is the same stack with a layer of HfO₂, less this stack's.", "check_against_measurements": "This method missed its check: for six elements, differences between mean shifts were 0.32 V off, where 0.25 was allowed and predicting no change gives 0.44. That supports a large change's direction, and not its size. The other quantities are unchecked. No measured shift was compared for Ga. No measured shift was compared for Po.", "limits": "There is no silicon channel, gate metal or fixed charge, and the layer was put at the interface by hand. The potentials have no explicit long-range electrostatics. PET-MAD's energies favour large dipoles more than r²SCAN's do, so it probably exaggerates differences between layers. The slab's free faces can set its gap. The melt's height is fixed by an assumed volume for each oxide, which the added thickness mostly repeats.", "note": "This is one small glass. Its step scatters from glass to glass by 0.6 to 1.2 V, depending on the layer, so only the mean of many is a prediction. A state's shares are as the DFT code divides it among the atoms, and another division would give other shares.", "zero_of_the_shifts": "The blank only adds HfO₂ to HfO₂, which should shift nothing, yet its vacuum step lies 0.26 ± 0.05 V from that of the stack with no layer, for an unknown cause. So the zero of these shifts is unsure by about that much, and those from the blank were mostly more negative than the measured ones.", "threshold_shift_of_all_cells_V": {"mean": -0.516, "standard_error": 0.066, "cells": 127, "mean_from_the_stack_with_no_layer": -0.252}, "r2SCAN": {"vacuum_step_hafnia_less_silica_eV": -0.305, "slab_gap_eV": 2.061, "highest_filled_state_shares": {"O": 0.95, "Si": 0.0, "Hf": 0.04, "Ga": 0.0, "Po": 0.0}, "lowest_empty_state_shares": {"O": 0.43, "Si": 0.06, "Hf": 0.0, "Ga": 0.0, "Po": 0.51}, "threshold_shift_V": -1.288, "largest_force_left_eV_per_angstrom": 0.117, "dopants": {"Ga": {"effective_coordination_number": 4.12, "oxygen_bond_angstrom": 1.875, "share_of_its_oxygens_on_Si": 0.14, "share_of_its_oxygens_on_Hf": 0.86}, "Po": {"effective_coordination_number": 3.47, "oxygen_bond_angstrom": 2.052, "share_of_its_oxygens_on_Si": 0.46, "share_of_its_oxygens_on_Hf": 0.46}}, "Si_O_Si_bridges": 43, "oxygens_on_one_Si": 10, "O_O_bonds": 0}, "structure_from_the_learned_potentials": {"cell_angstrom": [10.5, 10.5, 29.0], "elements": "O O O Si O O Si O O Si Si Si O O Si Si O Si O Si O Si Si Si O O Si O Si O O O Si Si O O Si O O Si O O Si O O O O O O O O O O Si O Si Si O O Si O O O O O O O O Si O O O O O O O Hf Hf Hf Hf Hf Hf O Hf O Hf O O O O Hf O Hf O O O Hf O O Hf O O O O O O Hf Hf O O O O Hf Hf O O O O O O O O O O Hf O O O O O Hf Hf Hf Hf O Hf O Hf O O O O O Hf Ga O O O Ga Po Po O O O O O O O Po O O O O Ga Po Ga", "tags": "1001000010000011101111011111001000101000010000101111001100011000011101012112222121111112122211222211221111112121212121112122212122112222121212211111111111111111111111", "positions_angstrom": [[5.525, 3.761, 14.384], [1.394, 6.51, 7.37], [8.62, 4.161, 5.113], [0.783, 6.918, 10.802], [8.257, 10.079, 8.652], [5.277, 7.773, 5.584], [3.845, 8.242, 6.152], [9.301, 0.424, 6.551], [3.542, 9.337, 12.087], [4.896, 7.31, 8.863], [1.675, 0.043, 8.738], [8.517, 4.153, 8.241], [9.757, 8.275, 7.284], [2.667, 0.768, 7.701], [7.861, 10.464, 10.178], [6.978, 2.059, 10.881], [6.664, 2.93, 12.184], [6.628, 7.547, 6.438], [4.571, 5.867, 9.519], [1.979, 9.674, 11.758], [3.901, 2.092, 9.761], [7.547, 8.744, 12.593], [4.367, 3.67, 6.155], [4.626, 8.229, 11.651], [8.213, 9.287, 11.214], [0.0, 5.761, 11.585], [9.956, 4.357, 10.924], [9.907, 6.218, 14.753], [2.022, 5.938, 5.988], [6.277, 7.185, 8.005], [6.334, 0.523, 10.582], [3.202, 4.806, 6.021], [3.911, 0.792, 6.691], [8.727, 9.536, 7.202], [6.435, 2.817, 9.532], [3.847, 7.892, 7.756], [8.414, 6.476, 14.208], [3.892, 2.138, 5.733], [4.679, 3.568, 7.745], [0.535, 7.675, 8.091], [0.061, 2.708, 6.282], [9.302, 3.549, 12.103], [7.195, 4.681, 5.783], [7.486, 8.92, 6.371], [1.434, 8.998, 8.334], [0.747, 5.16, 5.271], [7.336, 9.732, 13.859], [3.81, 9.864, 5.91], [10.41, 7.224, 9.493], [8.497, 1.405, 10.712], [8.524, 7.506, 12.939], [8.006, 2.719, 14.48], [7.202, 4.192, 7.321], [10.064, 4.243, 5.932], [6.022, 8.217, 12.406], [3.563, 5.744, 10.786], [5.148, 2.332, 8.673], [7.341, 6.294, 5.722], [0.371, 0.977, 8.537], [6.955, 3.668, 13.661], [2.041, 0.076, 10.332], [2.702, 7.331, 5.398], [9.688, 4.899, 7.384], [8.979, 2.593, 8.357], [5.714, 4.137, 5.305], [2.16, 6.276, 10.238], [3.546, 4.269, 11.41], [8.804, 4.664, 9.774], [9.943, 1.676, 7.406], [4.034, 6.738, 11.974], [5.21, 1.019, 7.687], [4.922, 8.385, 10.06], [10.027, 0.821, 23.887], [7.536, 7.353, 15.321], [8.367, 9.442, 18.535], [1.278, 3.214, 21.871], [3.031, 4.631, 22.353], [1.278, 1.968, 23.459], [8.284, 7.213, 23.462], [0.973, 5.094, 15.38], [6.53, 4.632, 22.352], [8.072, 7.981, 19.843], [0.406, 3.482, 14.369], [9.898, 5.584, 18.598], [3.802, 7.459, 18.356], [10.315, 0.126, 18.406], [7.945, 4.144, 18.408], [8.289, 8.462, 21.88], [6.572, 9.712, 20.229], [1.28, 5.742, 22.072], [10.031, 9.877, 22.365], [1.282, 8.463, 21.879], [8.572, 2.714, 19.701], [2.736, 4.488, 14.401], [10.034, 8.51, 23.842], [3.029, 8.511, 23.835], [8.279, 1.966, 23.457], [3.028, 3.264, 23.828], [2.734, 3.43, 17.889], [6.744, 0.358, 18.406], [10.028, 3.262, 23.833], [4.779, 0.493, 22.068], [10.329, 9.635, 20.171], [6.769, 9.574, 16.694], [8.486, 6.905, 17.98], [3.225, 10.448, 16.345], [1.629, 2.812, 19.644], [3.528, 1.283, 17.71], [4.781, 5.746, 22.064], [10.334, 1.747, 19.877], [6.527, 3.263, 23.823], [5.542, 2.081, 17.567], [3.028, 9.88, 22.361], [2.961, 8.508, 16.625], [3.034, 6.069, 23.881], [2.958, 9.17, 20.347], [8.282, 0.489, 22.073], [10.032, 4.258, 20.126], [3.391, 1.764, 19.854], [2.779, 4.501, 20.25], [3.029, 0.823, 23.884], [0.188, 4.609, 17.072], [1.277, 0.491, 22.074], [4.777, 3.219, 21.869], [6.529, 9.88, 22.361], [9.758, 9.302, 16.479], [6.531, 6.069, 23.88], [4.977, 4.989, 16.882], [8.285, 3.214, 21.871], [8.282, 5.742, 22.069], [1.242, 8.084, 19.775], [4.801, 8.577, 19.726], [4.778, 1.969, 23.453], [4.782, 7.215, 23.459], [10.03, 6.067, 23.885], [10.031, 4.629, 22.357], [2.664, 6.14, 16.342], [1.281, 7.214, 23.463], [1.331, 9.043, 18.038], [6.532, 8.511, 23.833], [4.58, 8.129, 15.391], [4.78, 8.468, 21.877], [6.527, 0.822, 23.881], [3.33, 5.307, 18.377], [4.947, 2.699, 20.073], [0.834, 3.567, 10.315], [6.648, 1.938, 19.966], [1.287, 0.106, 12.833], [6.194, 3.876, 17.791], [2.479, 2.594, 11.122], [9.77, 2.084, 13.622], [1.139, 8.282, 11.596], [4.739, 10.249, 18.515], [0.086, 0.871, 15.227], [5.165, 4.348, 19.285], [1.511, 1.245, 18.178], [9.887, 7.053, 20.11], [1.406, 6.253, 18.802], [4.367, 5.507, 14.953], [6.298, 7.17, 19.827], [1.645, 8.392, 15.113], [7.566, 5.196, 13.665], [8.544, 1.374, 18.154], [6.189, 8.879, 15.109], [0.033, 9.442, 14.583], [8.243, 8.351, 16.864]]}, "structure_after_r2SCAN": {"cell_angstrom": [10.5, 10.5, 29.0], "elements": "O O O Si O O Si O O Si Si Si O O Si Si O Si O Si O Si Si Si O O Si O Si O O O Si Si O O Si O O Si O O Si O O O O O O O O O O Si O Si Si O O Si O O O O O O O O Si O O O O O O O Hf Hf Hf Hf Hf Hf O Hf O Hf O O O O Hf O Hf O O O Hf O O Hf O O O O O O Hf Hf O O O O Hf Hf O O O O O O O O O O Hf O O O O O Hf Hf Hf Hf O Hf O Hf O O O O O Hf Ga O O O Ga Po Po O O O O O O O Po O O O O Ga Po Ga", "tags": "1001000010000011101111011111001000101000010000101111001100011000011101012112222121111112122211222211221111112121212121112122212122112222121212211111111111111111111111", "positions_angstrom": [[5.653, 3.382, 14.45], [1.394, 6.51, 7.37], [8.62, 4.161, 5.113], [0.801, 6.855, 10.784], [8.257, 10.079, 8.652], [5.277, 7.773, 5.584], [3.845, 8.242, 6.152], [9.301, 0.424, 6.551], [3.55, 9.336, 12.078], [4.896, 7.31, 8.863], [1.675, 0.043, 8.738], [8.517, 4.153, 8.241], [9.757, 8.275, 7.284], [2.667, 0.768, 7.701], [7.881, 10.34, 10.204], [7.009, 1.93, 10.858], [6.714, 2.743, 12.186], [6.628, 7.547, 6.438], [4.591, 5.864, 9.506], [1.986, 9.64, 11.724], [3.892, 2.121, 9.768], [7.603, 8.537, 12.588], [4.367, 3.67, 6.155], [4.63, 8.226, 11.65], [8.258, 9.153, 11.223], [0.052, 5.671, 11.559], [10.005, 4.25, 10.922], [10.058, 5.918, 14.543], [2.022, 5.938, 5.988], [6.277, 7.185, 8.005], [6.356, 0.404, 10.574], [3.202, 4.806, 6.021], [3.911, 0.792, 6.691], [8.727, 9.536, 7.202], [6.455, 2.736, 9.539], [3.847, 7.892, 7.756], [8.526, 6.176, 14.115], [3.892, 2.138, 5.733], [4.679, 3.568, 7.745], [0.535, 7.675, 8.091], [0.061, 2.708, 6.282], [9.393, 3.381, 12.071], [7.195, 4.681, 5.783], [7.486, 8.92, 6.371], [1.434, 8.998, 8.334], [0.747, 5.16, 5.271], [7.519, 9.427, 13.93], [3.81, 9.864, 5.91], [10.418, 7.201, 9.488], [8.528, 1.278, 10.705], [8.479, 7.201, 12.826], [8.155, 2.423, 14.452], [7.202, 4.192, 7.321], [10.064, 4.243, 5.932], [6.033, 8.201, 12.382], [3.587, 5.742, 10.773], [5.148, 2.332, 8.673], [7.341, 6.294, 5.722], [0.371, 0.977, 8.537], [7.06, 3.364, 13.696], [2.057, 0.049, 10.316], [2.702, 7.331, 5.398], [9.688, 4.899, 7.384], [8.979, 2.593, 8.357], [5.714, 4.137, 5.305], [2.177, 6.232, 10.202], [3.61, 4.272, 11.4], [8.846, 4.623, 9.779], [9.943, 1.676, 7.406], [4.026, 6.744, 11.957], [5.21, 1.019, 7.687], [4.918, 8.384, 10.056], [10.316, 0.275, 23.9], [7.724, 7.014, 15.298], [8.637, 8.973, 18.536], [1.567, 2.668, 21.884], [3.319, 4.086, 22.365], [1.567, 1.423, 23.472], [8.572, 6.668, 23.475], [1.142, 4.793, 15.205], [6.819, 4.087, 22.364], [8.349, 7.494, 19.849], [0.656, 3.142, 14.149], [10.149, 5.094, 18.549], [4.027, 6.994, 18.342], [10.559, -0.348, 18.492], [8.189, 3.678, 18.426], [8.578, 7.917, 21.892], [6.863, 9.207, 20.236], [1.568, 5.196, 22.085], [10.32, 9.332, 22.378], [1.57, 7.918, 21.892], [8.843, 2.228, 19.714], [2.918, 4.255, 14.218], [10.323, 7.964, 23.854], [3.318, 7.966, 23.848], [8.568, 1.421, 23.47], [3.316, 2.718, 23.84], [2.916, 2.971, 17.895], [7.0, -0.104, 18.452], [10.317, 2.717, 23.845], [5.067, -0.052, 22.081], [10.582, 9.078, 20.2], [6.982, 9.14, 16.74], [8.76, 6.446, 17.934], [3.48, 9.97, 16.408], [1.852, 2.316, 19.692], [3.773, 0.823, 17.755], [5.07, 5.2, 22.077], [10.57, 1.195, 19.96], [6.816, 2.717, 23.836], [5.779, 1.641, 17.594], [3.316, 9.334, 22.374], [3.104, 8.045, 16.618], [3.323, 5.523, 23.893], [3.221, 8.655, 20.342], [8.57, -0.056, 22.086], [10.372, 3.705, 20.039], [3.642, 1.296, 19.868], [3.048, 3.997, 20.268], [3.318, 0.278, 23.896], [0.359, 4.296, 16.872], [1.566, -0.054, 22.087], [5.065, 2.674, 21.881], [6.818, 9.335, 22.373], [9.968, 8.868, 16.435], [6.82, 5.524, 23.892], [5.157, 4.557, 16.889], [8.574, 2.668, 21.884], [8.571, 5.197, 22.081], [1.506, 7.561, 19.787], [5.06, 8.087, 19.715], [5.066, 1.424, 23.466], [5.071, 6.67, 23.471], [10.319, 5.522, 23.897], [10.32, 4.083, 22.369], [2.833, 5.776, 16.261], [1.57, 6.669, 23.476], [1.535, 8.531, 18.036], [6.821, 7.966, 23.845], [4.766, 7.707, 15.349], [5.069, 7.922, 21.889], [6.816, 0.277, 23.894], [3.553, 4.807, 18.405], [5.207, 2.214, 20.082], [0.933, 3.493, 10.326], [6.917, 1.47, 19.978], [1.269, 0.064, 12.781], [6.42, 3.439, 17.802], [2.551, 2.617, 11.206], [9.883, 1.788, 13.546], [1.168, 8.224, 11.574], [5.009, 9.81, 18.58], [0.062, 0.569, 15.168], [5.403, 3.875, 19.3], [1.748, 0.764, 18.213], [10.144, 6.506, 20.089], [1.66, 5.733, 18.79], [4.554, 5.159, 14.974], [6.58, 6.693, 19.776], [1.82, 8.154, 15.03], [7.62, 4.905, 13.677], [8.816, 0.902, 18.179], [6.36, 8.514, 15.161], [0.149, 9.133, 14.577], [8.463, 7.914, 16.878]]}, "run_times": ["melt and quench of 2 cells with the learned potential PET-MAD, 64 runs (166 atoms): 2,006 to 6,921 s each on 4 vCPUs (AMD EPYC, Intel Xeon).", "r²SCAN relaxation, 128 runs (166 atoms): 451 to 1,874 s each on 16 vCPUs (AMD EPYC, Intel Xeon).", "HSE06 single point, 4 runs (166 atoms): 658 to 1,834 s each on 16 vCPUs (AMD EPYC, Intel Xeon)."]}